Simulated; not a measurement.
{"formula": "Ba5ZnIn2", "space_group": "Pbam", "property": "plasma frequency and Fermi velocity", "method": {"name": "r²SCAN", "program": "The DFT code and BoltzTraP2 26.3.1", "known_error": "In our tests on 28 metals, its plasma frequencies missed the measured ones by 13% in the median and were mostly too high, most of all in the magnets Fe and FeSn, at 1.7 and 2.6 times the measured."}, "notes": ["BoltzTraP2 interpolated the bands from 2688 irreducible k-points. The sums over the Fermi surface are at 300 K, without spin–orbit coupling. The plasma frequency is Drude's, unscreened. All electrons are taken to have one mean free path λ, which isn't calculated. Correlations that make electrons heavier are left out."], "structure": {"cell": {"a": 7.683, "b": 14.378, "c": 6.039}, "sites": [["Ba", "2a", 0, 0, 0], ["Ba", "4g", 0.1485, 0.2869, 0], ["Ba", "4h", 0.1584, 0.6084, 0.5], ["Zn", "2c", 0, 0.5, 0], ["In", "4h", 0.1297, 0.8733, 0.5]], "relaxed_in": "r²SCAN", "starting_structure": "a calculated one from the Alexandria database"}, "values": {"plasma_frequency_eV": 1.57, "rms_fermi_velocity_1e5_m_per_s": 2.63, "resistivity_times_mean_free_path_1e-16_ohm_m2": 56.5, "lowest_plasma_frequency_eV": 1.51, "highest_plasma_frequency_eV": 1.64, "resistivity_times_mean_free_path_along_best_axis_1e-16_ohm_m2": 51.5, "resistivity_times_mean_free_path_along_worst_axis_1e-16_ohm_m2": 60.4}, "ground_state": {"method": "r²SCAN", "program": "dft", "energy_above_hull_meV_per_atom": 56, "magnetic_order": "none"}, "notes_on_the_results": {"notes": ["The plasma frequency is 1.64 eV along c, 1.56 along b and 1.51 along a, with a root mean square of 1.57. On their own k-mesh, these sums have 0.57 states per eV and atom at the Fermi level.", "The resistivity times λ is 51.5 × 10⁻¹⁶ Ω m² along c, 58.3 along a and 60.4 along b, with a harmonic mean of 56.5."]}, "run_times": {"this_property": ["r²SCAN single point with band energies, 12 runs (16 atoms, 105 k-points): from 18 s (bands at 30 k-points) to 2.5 min (bands at 1,344 k-points) on 16 vCPUs (AMD EPYC), summing to 13 min.", "BoltzTraP2, band interpolation and Boltzmann transport, 6 runs (16 atoms): from 2 s (13 bands, 162 irreducible k-points) to 51 s (13 bands, 2,688 irreducible k-points) on 4 vCPUs (AMD EPYC), summing to 72 s.", "Together these used 3.7 vCPU-hours."]}}